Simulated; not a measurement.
{"material": "amorphous SiO₂/largely crystalline HfO₂ with an oxide layer of 75% Ba and 25% Tb", "family": "dipole layers between amorphous silica and largely crystalline hafnia", "design": {"dopant": "Tb", "codopant": "Ba", "share": 75}, "added_cations_1e14_per_cm2": {"Ba": 5.44, "Tb": 1.81}, "method": "Learned potentials made this structure. NEP89 quenched the two films, and PET-MAD relaxed them, and then, with every mass set to 25 u, melted the middle of the stack at 5000 K, held it at 3200 K for 4.5 ps, cooled it to 1400 K in 9 ps and then to 100 K, and relaxed it. r²SCAN in our DFT code at 500 eV (PAW, Γ point, dipole correction) then relaxed it for up to 12 steps, towards 0.12 eV/Å. Atoms tagged 0 stayed where the potentials put them, and those tagged 2 moved as one body. The undoped stacks' and crystalline oxides' values were calculated beforehand in our DFT code, with the same PAW files. A threshold shift is the vacuum step of a blank, which is the same stack with a layer of HfO₂, less this stack's. The learned potential is poor for open 4f shells, so it melted Y in place of Tb, and only the DFT relaxation tells the two apart. There Tb is trivalent, with its 4f electrons held in the core, so their levels are left out of the gap.", "check_against_measurements": "This method missed its check: for six elements, differences between mean shifts were 0.32 V off, where 0.25 was allowed and predicting no change gives 0.44. That supports a large change's direction, and not its size. The other quantities are unchecked. No measured shift was compared for Ba. No measured shift was compared for Tb.", "limits": "There is no silicon channel, gate metal or fixed charge, and the layer was put at the interface by hand. The potentials have no explicit long-range electrostatics. PET-MAD's energies favour large dipoles more than r²SCAN's do, so it probably exaggerates differences between layers. The slab's free faces can set its gap. The melt's height is fixed by an assumed volume for each oxide, which the added thickness mostly repeats.", "note": "This is one small glass. Its step scatters from glass to glass by 0.6 to 1.2 V, depending on the layer, so only the mean of many is a prediction. A state's shares are as our DFT code divides it among the atoms, and another division would give other shares.", "caution": "Some of these results are doubtful; see the notes after them.", "zero_of_the_shifts": "The blank only adds HfO₂ to HfO₂, which should shift nothing, yet its vacuum step lies 0.26 ± 0.05 V from that of the stack with no layer, for an unknown cause. So the zero of these shifts is unsure by about that much, and those from the blank were mostly more negative than the measured ones.", "threshold_shift_of_all_cells_V": {"mean": -1.059, "standard_error": 0.084, "cells": 127, "mean_from_the_stack_with_no_layer": -0.798}, "r2SCAN": {"vacuum_step_hafnia_less_silica_eV": 0.438, "slab_gap_eV": 3.977, "highest_filled_state_shares": {"Si": 0.03, "O": 0.93, "Hf": 0.01, "Ba": 0.03, "Tb": 0.0}, "lowest_empty_state_shares": {"Si": 0.24, "O": 0.72, "Hf": 0.0, "Ba": 0.03, "Tb": 0.0}, "threshold_shift_V": -1.811, "largest_force_left_eV_per_angstrom": 0.066, "dopants": {"Ba": {"effective_coordination_number": 6.16, "oxygen_bond_angstrom": 2.735, "share_of_its_oxygens_on_Si": 0.51, "share_of_its_oxygens_on_Hf": 0.59}, "Tb": {"effective_coordination_number": 6.01, "oxygen_bond_angstrom": 2.282, "share_of_its_oxygens_on_Si": 0.46, "share_of_its_oxygens_on_Hf": 0.62}}, "Si_O_Si_bridges": 42, "oxygens_on_one_Si": 13, "O_O_bonds": 0}, "structure_from_the_learned_potentials": {"cell_angstrom": [10.5, 10.5, 30.0], "elements": "Si Si Si O Si O Si O O O O Si Si Si Si O O Si O Si Si O O Si O Si O O Si O O Si O Si O Si Si O Si Si Si O O O O O O O O Si O O O O Si O O O O O O O O O O O O O O O O O O Hf Hf O O O O O O O O O Hf O O O O O O O O Hf O O O Hf O Hf O O Hf O Hf Hf Hf O O O Hf O O Hf Hf O O Hf O O Hf Hf O O O Hf Hf O O Hf Hf O Hf O O O O Hf Hf O O Hf O O Ba O O Ba Tb Ba O O Tb Ba Ba O O O Ba O O", "tags": "10111100011101110101110110100110100001000111000001010100100100000101011121111211211122212221211122121122112222222211222211212111121121211212122111111111111111111", "positions_angstrom": [[3.137, 5.571, 11.441], [4.583, 10.281, 6.355], [6.052, 5.991, 11.447], [8.425, 9.415, 11.724], [9.65, 10.207, 10.99], [8.429, 3.955, 10.269], [7.96, 3.932, 8.741], [3.571, 0.845, 5.597], [2.392, 4.998, 7.859], [10.382, 1.314, 16.551], [4.358, 9.811, 11.946], [8.274, 7.769, 12.075], [2.43, 1.911, 6.114], [3.623, 0.684, 11.699], [4.609, 3.246, 10.618], [3.052, 0.759, 10.136], [4.439, 0.126, 7.958], [0.122, 10.305, 15.93], [9.932, 1.533, 7.614], [8.455, 4.089, 11.903], [0.896, 1.153, 13.178], [4.546, 6.066, 12.165], [4.771, 2.489, 9.136], [5.328, 7.274, 16.36], [5.721, 4.355, 10.789], [3.667, 1.329, 8.76], [3.055, 6.417, 10.032], [2.744, 3.464, 5.686], [8.448, 7.494, 6.912], [6.659, 7.561, 12.01], [1.517, 9.708, 16.519], [3.612, 7.319, 6.642], [2.02, 5.797, 12.576], [7.721, 10.218, 6.174], [0.664, 5.128, 5.994], [2.115, 6.365, 8.691], [6.062, 6.389, 8.381], [2.457, 0.795, 12.808], [2.249, 4.91, 6.234], [8.604, 1.15, 8.467], [9.87, 1.815, 6.01], [3.191, 3.993, 10.951], [8.862, 0.698, 9.967], [8.919, 7.081, 10.712], [9.361, 3.34, 5.672], [0.924, 1.578, 5.545], [7.606, 2.42, 8.282], [9.434, 7.773, 8.19], [8.337, 8.736, 5.872], [10.034, 7.586, 9.662], [4.711, 6.505, 7.521], [4.657, 2.005, 11.735], [7.852, 10.403, 7.786], [0.828, 2.676, 13.58], [9.651, 4.77, 6.416], [9.295, 4.494, 7.989], [0.671, 6.49, 9.397], [6.132, 10.405, 5.828], [3.072, 6.178, 5.586], [9.034, 7.49, 13.409], [4.128, 8.732, 6.056], [7.008, 7.414, 7.606], [8.808, 6.131, 6.082], [6.715, 4.896, 8.37], [2.352, 7.602, 7.652], [5.073, 7.327, 18.018], [8.712, 0.802, 5.43], [0.033, 9.059, 10.213], [2.51, 1.845, 7.741], [0.062, 0.65, 11.88], [5.892, 6.77, 9.923], [0.507, 0.062, 14.33], [8.732, 1.742, 24.496], [1.272, 6.883, 20.399], [3.636, 3.612, 20.349], [1.9, 10.136, 19.553], [2.005, 4.902, 20.424], [8.701, 3.493, 22.542], [7.622, 3.087, 16.294], [0.038, 8.521, 20.966], [1.047, 8.728, 24.57], [9.838, 4.718, 12.446], [7.183, 7.082, 19.729], [3.066, 7.541, 19.87], [4.856, 5.231, 23.026], [8.735, 8.735, 24.506], [8.699, 10.482, 22.55], [9.123, 5.958, 17.456], [5.976, 3.484, 22.73], [3.486, 1.735, 24.508], [8.704, 6.993, 22.54], [0.601, 6.67, 15.166], [0.731, 6.987, 22.74], [6.124, 3.116, 17.619], [4.804, 5.264, 20.885], [10.008, 5.336, 20.645], [3.487, 8.726, 24.496], [7.445, 6.984, 24.122], [10.262, 1.826, 20.941], [10.112, 5.239, 23.027], [4.209, 10.144, 18.413], [5.022, 8.924, 20.874], [7.44, 3.488, 24.122], [3.452, 6.964, 22.548], [5.179, 7.055, 20.033], [0.092, 10.395, 20.297], [10.112, 8.734, 23.039], [3.446, 10.488, 22.551], [3.447, 3.475, 22.542], [3.485, 5.222, 24.502], [10.112, 1.736, 23.034], [1.045, 1.737, 24.564], [1.042, 5.236, 24.56], [7.443, 10.486, 24.13], [3.781, 10.454, 20.266], [7.313, 5.285, 12.287], [0.724, 3.486, 22.744], [2.196, 10.482, 24.139], [6.296, 8.732, 24.554], [0.725, 10.484, 22.756], [0.747, 5.729, 16.937], [3.689, 4.66, 16.537], [6.291, 5.235, 24.551], [2.68, 6.206, 17.259], [8.732, 5.243, 24.493], [0.714, 4.681, 13.858], [0.498, 3.524, 19.926], [6.396, 1.453, 18.414], [0.721, 7.112, 18.54], [2.195, 6.978, 24.133], [8.38, 5.577, 19.257], [2.166, 2.346, 19.802], [4.855, 1.736, 23.032], [4.645, 1.758, 20.84], [6.293, 1.741, 24.555], [6.83, 4.391, 19.011], [0.881, 3.863, 17.866], [4.863, 8.73, 23.029], [9.505, 3.074, 16.902], [5.971, 10.485, 22.745], [4.718, 2.9, 16.105], [2.196, 3.482, 24.131], [5.977, 6.98, 22.731], [2.195, 4.378, 15.352], [6.099, 9.464, 10.27], [6.81, 7.785, 16.034], [4.106, 8.19, 15.817], [7.562, 1.91, 20.563], [2.814, 8.388, 17.801], [2.609, 1.539, 17.25], [4.153, 3.824, 18.402], [9.361, 9.336, 16.106], [8.877, 7.327, 15.486], [2.532, 8.285, 13.848], [6.123, 3.4, 13.957], [9.184, 3.396, 18.916], [10.036, 4.39, 15.538], [5.22, 5.707, 15.839], [7.14, 9.568, 17.972], [9.103, 0.015, 19.172], [8.012, 2.762, 12.642]]}, "structure_after_r2SCAN": {"cell_angstrom": [10.5, 10.5, 30.0], "elements": "Si Si Si O Si O Si O O O O Si Si Si Si O O Si O Si Si O O Si O Si O O Si O O Si O Si O Si Si O Si Si Si O O O O O O O O Si O O O O Si O O O O O O O O O O O O O O O O O O Hf Hf O O O O O O O O O Hf O O O O O O O O Hf O O O Hf O Hf O O Hf O Hf Hf Hf O O O Hf O O Hf Hf O O Hf O O Hf Hf O O O Hf Hf O O Hf Hf O Hf O O O O Hf Hf O O Hf O O Ba O O Ba Tb Ba O O Tb Ba Ba O O O Ba O O", "tags": "10111100011101110101110110100110100001000111000001010100100100000101011121111211211122212221211122121122112222222211222211212111121121211212122111111111111111111", "positions_angstrom": [[3.186, 5.586, 11.415], [4.583, 10.281, 6.355], [6.112, 5.969, 11.454], [8.493, 9.404, 11.746], [9.69, 10.2, 10.976], [8.472, 3.97, 10.246], [7.96, 3.932, 8.741], [3.571, 0.845, 5.597], [2.392, 4.998, 7.859], [10.594, 1.239, 16.515], [4.454, 9.815, 11.892], [8.339, 7.752, 12.083], [2.43, 1.911, 6.114], [3.677, 0.669, 11.679], [4.637, 3.25, 10.612], [3.059, 0.755, 10.133], [4.439, 0.126, 7.958], [0.283, 10.242, 15.863], [9.932, 1.533, 7.614], [8.541, 4.069, 11.881], [0.955, 1.118, 13.125], [4.594, 6.07, 12.133], [4.771, 2.489, 9.136], [5.492, 7.197, 16.273], [5.768, 4.339, 10.781], [3.667, 1.329, 8.76], [3.081, 6.436, 10.006], [2.744, 3.464, 5.686], [8.448, 7.494, 6.912], [6.727, 7.531, 12.024], [1.717, 9.632, 16.332], [3.612, 7.319, 6.642], [2.069, 5.822, 12.533], [7.721, 10.218, 6.174], [0.664, 5.128, 5.994], [2.115, 6.365, 8.691], [6.062, 6.389, 8.381], [2.522, 0.736, 12.797], [2.249, 4.91, 6.234], [8.604, 1.15, 8.467], [9.87, 1.815, 6.01], [3.229, 4.013, 10.922], [8.859, 0.669, 9.958], [8.925, 7.079, 10.688], [9.361, 3.34, 5.672], [0.924, 1.578, 5.545], [7.606, 2.42, 8.282], [9.434, 7.773, 8.19], [8.337, 8.736, 5.872], [10.045, 7.578, 9.654], [4.711, 6.505, 7.521], [4.681, 2.006, 11.719], [7.852, 10.403, 7.786], [0.905, 2.644, 13.495], [9.651, 4.77, 6.416], [9.295, 4.494, 7.989], [0.674, 6.475, 9.392], [6.132, 10.405, 5.828], [3.072, 6.178, 5.586], [9.144, 7.445, 13.376], [4.128, 8.732, 6.056], [7.008, 7.414, 7.606], [8.808, 6.131, 6.082], [6.715, 4.896, 8.37], [2.352, 7.602, 7.652], [5.244, 7.215, 17.926], [8.712, 0.802, 5.43], [0.053, 9.049, 10.181], [2.51, 1.845, 7.741], [0.148, 0.654, 11.792], [5.929, 6.765, 9.926], [0.511, 0.024, 14.241], [8.994, 1.682, 24.397], [1.481, 6.812, 20.316], [3.863, 3.549, 20.26], [2.14, 10.079, 19.403], [2.238, 4.84, 20.345], [8.964, 3.433, 22.443], [7.823, 3.016, 16.237], [0.297, 8.471, 20.864], [1.309, 8.668, 24.47], [9.908, 4.71, 12.432], [7.372, 7.004, 19.637], [3.275, 7.477, 19.798], [5.118, 5.17, 22.927], [8.997, 8.674, 24.406], [8.961, 10.421, 22.451], [9.32, 5.917, 17.432], [6.238, 3.424, 22.63], [3.748, 1.675, 24.409], [8.966, 6.932, 22.441], [0.764, 6.581, 15.112], [0.994, 6.926, 22.641], [6.313, 3.013, 17.551], [5.048, 5.185, 20.787], [10.241, 5.288, 20.545], [3.749, 8.665, 24.397], [7.708, 6.923, 24.023], [10.508, 1.762, 20.85], [10.374, 5.178, 22.928], [4.469, 10.059, 18.329], [5.261, 8.859, 20.771], [7.702, 3.428, 24.023], [3.714, 6.904, 22.449], [5.361, 6.975, 19.948], [0.352, 10.34, 20.197], [10.374, 8.673, 22.94], [3.708, 10.427, 22.452], [3.709, 3.414, 22.443], [3.747, 5.161, 24.403], [10.374, 1.676, 22.935], [1.307, 1.676, 24.465], [1.304, 5.176, 24.461], [7.705, 10.425, 24.031], [4.024, 10.388, 20.17], [7.369, 5.237, 12.278], [0.986, 3.426, 22.644], [2.458, 10.422, 24.04], [6.558, 8.671, 24.455], [0.987, 10.423, 22.657], [0.93, 5.662, 16.904], [3.875, 4.572, 16.415], [6.553, 5.174, 24.452], [2.876, 6.119, 17.128], [8.994, 5.182, 24.394], [0.833, 4.648, 13.828], [0.728, 3.462, 19.863], [6.638, 1.361, 18.341], [0.96, 7.077, 18.449], [2.457, 6.918, 24.034], [8.562, 5.49, 19.205], [2.39, 2.282, 19.71], [5.117, 1.675, 22.933], [4.89, 1.693, 20.732], [6.555, 1.681, 24.456], [7.028, 4.297, 18.927], [1.086, 3.795, 17.79], [5.125, 8.669, 22.93], [9.697, 2.982, 16.865], [6.233, 10.425, 22.646], [4.898, 2.782, 16.038], [2.458, 3.422, 24.032], [6.24, 6.92, 22.632], [2.409, 4.272, 15.194], [6.213, 9.448, 10.274], [6.973, 7.729, 15.981], [4.285, 8.127, 15.734], [7.804, 1.826, 20.496], [3.006, 8.323, 17.717], [2.814, 1.454, 17.189], [4.358, 3.768, 18.304], [9.532, 9.272, 16.094], [9.04, 7.269, 15.479], [2.626, 8.26, 13.859], [6.25, 3.25, 13.911], [9.401, 3.328, 18.869], [10.219, 4.318, 15.516], [5.385, 5.642, 15.712], [7.35, 9.426, 18.011], [9.385, -0.036, 19.052], [8.131, 2.692, 12.541]]}, "notes_on_the_results": {"known_limit": "Where our DFT code holds a lanthanide's 4f shell in the core, it uses pslibrary's PAW files with an added f projector. That projector was set by agreement with VASP, so a repeat in VASP isn't wholly independent. "}, "run_times": ["melt and quench of 2 cells with the learned potential PET-MAD, 64 runs (161 atoms): 2,252 to 5,806 s each on 4 vCPUs (AMD EPYC, Intel Xeon).", "r²SCAN relaxation in our DFT code, 127 runs (161 atoms): 147 to 1,047 s each on 16 vCPUs (AMD EPYC, Intel Xeon).", "HSE06 single point in our DFT code, 4 runs (161 atoms): 501 to 868 s each on 16 vCPUs (AMD EPYC, Intel Xeon)."]}